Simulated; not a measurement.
{"formula": "Sn2MoO6", "space_group": "P4_2/mnm", "property": "electronic permittivity and Born charges", "method": {"name": "HSE06 perturbation theory, with the ions held, on the structure from r²SCAN+U (U = 2.7 eV on Mo), in its magnetic order and averaged over that order's domains", "program": "dft", "known_error": "In our tests of HSE06 on 15 magnetic insulators, beside four in which it gave no value or didn't finish, the electronic permittivity was typically 6% from the measured one, and no crystal's mean error was much over 10%, except in two compounds of Eu, whose values were 20 and 51% too high, but no tested crystal had a moment on a 4d or 5d metal."}, "notes": ["The indices and the reflectance, at normal incidence, hold well below the gap and above the vibrations, and the polarisability is by Clausius and Mossotti's relation. A single permittivity is a mean over directions, and the single index and the reflectance follow from the mean electronic permittivity. The principal indices are listed lowest first, and the birefringence is their spread.", "Tensors have x along a and y in the plane of a and b, and a Born tensor is that of the atom at its site's listed position, with a row for each direction of the field. An element's sites are numbered in the structure's order.", "The values leave out spin–orbit coupling.", "The remaining notes are on the crystal's structure and ground state.", "The gap in r²SCAN+U may be too narrow, but a U on Mo or W can also open a gap in a crystal that is really a metal.", "r²SCAN+U can choose the wrong magnetic order, or give one to a crystal that really has none."], "caution": "Some of these results are doubtful; see the notes after them.", "structure": {"cell": {"a": 4.725, "c": 9.626}, "sites": [["Sn", "4e", 0, 0, 0.3329], ["Mo", "2a", 0, 0, 0], ["O", "4f", 0.3011, 0.3011, 0], ["O", "8j", 0.3061, 0.3061, 0.3344]], "relaxed_in": "r²SCAN+U (U = 2.7 eV on Mo)", "starting_structure": "a calculated one from the Alexandria database"}, "values": {"electronic_permittivity": 4.68, "refractive_index": 2.16, "principal_refractive_indices": [2.119, 2.119, 2.253], "birefringence": 0.134, "reflectance_below_the_gap": 0.135, "electronic_polarisability_Å3_per_formula_unit": 14.1, "electronic_permittivity_tensor": [[4.49, 0, 0], [0, 4.49, 0], [0, 0, 5.07]], "born_charges_e": [{"site": "Sn", "mean": 4.53, "tensor": [[4.44, 0.35, 0], [0.35, 4.44, 0], [0, 0, 4.71]]}, {"site": "Mo", "mean": 5.07, "tensor": [[4.9, 1.1, 0], [1.1, 4.9, 0], [0, 0, 5.41]]}, {"site": "O1", "mean": -2.48, "tensor": [[-2.74, -1.38, 0], [-1.38, -2.74, 0], [0, 0, -1.95]]}, {"site": "O2", "mean": -2.3, "tensor": [[-2.08, -0.75, -0.37], [-0.75, -2.08, -0.37], [-0.4, -0.4, -2.73]]}]}, "ground_state": {"method": "r²SCAN+U", "program": "dft", "energy_above_hull_meV_per_atom": 17, "magnetic_order": "antiferromagnetic"}, "notes_on_the_results": {"notes": ["The field's k-mesh was a little too coarse. So HSE06's response is corrected by half of the change that PBEsol+U shows from that mesh to a converged one, since HSE06's electronic permittivity changed by about that share in our tests. Uncorrected, the mean electronic permittivity is 4.64.", "The structure's stability wasn't tested in HSE06. In r²SCAN+U a vibration at Γ is imaginary, at 230i cm⁻¹."]}, "run_times": {"this_property": ["HSE06 single point (36 atoms, 12 k-points, spin-polarised): 4.8 min on 16 vCPUs (AMD EPYC).", "HSE06 DFPT permittivity and Born charges with their ground state (36 atoms, 12 k-points, spin-polarised): 29 min on 32 vCPUs (AMD EPYC).", "PBEsol+U single point, 2 runs (36 atoms, 24 k-points, spin-polarised): 34 to 53 s each on 4 vCPUs.", "PBEsol+U single point (36 atoms, 90 k-points, spin-polarised): 30 s on 16 vCPUs (AMD EPYC).", "PBEsol+U search for the lowest filling of the orbitals (36 atoms, 12 k-points, spin-polarised, light settings): 2.1 min on 4 vCPUs (AMD EPYC).", "PBEsol+U single point with band energies, 2 runs (36 atoms, 90 k-points, spin-polarised): 41 s (bands at 15 k-points) and 73 s (bands at 59 k-points) on 16 vCPUs (AMD EPYC).", "PBEsol+U DFPT permittivity and Born charges with their ground state (36 atoms, 12 k-points, spin-polarised): 2.6 min on 16 vCPUs (AMD EPYC).", "PBEsol+U DFPT permittivity and Born charges with their ground state (36 atoms, 32 k-points, 160-point k-mesh for the field's response in a reduced basis, spin-polarised): 11 min on 32 vCPUs (AMD EPYC).", "Together these used 24 vCPU-hours."]}}